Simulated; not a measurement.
{"formula": "Ca2Sb2O7", "space_group": "Imma", "property": "point defect", "of": {"defect": "interstitial H"}, "method": {"name": "r²SCAN supercell at one k-point, searched from several starting structures in PBEsol, corrected for its size, and set against HSE06's band edges", "program": "VASP 6.6.1, with our DFT code for the band edges and the permittivity, and pydefect 0.10.1 for the correction", "known_error": "This sort of defect wasn't checked systematically, but donors' levels deeper than 0.1 eV were 0.4 eV from measured ones on average, and anion vacancies' 0.6 eV; formation energies were 0.5 eV off for Schottky and Frenkel pairs, nearly all in halides, and a like calculation of neutral oxygen vacancies was 0.8 eV off."}, "notes": ["Charges from +1 to −1 were calculated, in a supercell of 88 atoms whose images lie 10.5 Å apart. There, at one mean-value k-point, away from Γ, VASP relaxed eleven defect structures with PBEsol, and then, with r²SCAN, the best at each charge that the defect held. A relaxation stops, often at its first step in the second functional, once it is predicted to gain under 4 meV more in the first or 8 meV in the second, and that gain is counted. One that runs out of steps may have up to 50 meV left. The size correction (after Kumagai and Oba) uses a static permittivity of 12 to 21 by axis.", "Only its likeliest places were calculated, so a lower one may have been missed. Only the nearest neighbours are listed, so longer bonds may be left out. HSE06 often makes so wide a gap too narrow, by a few tenths of an eV or, in the widest, by over 2 eV, so levels may lie further from one edge or both than is given, and one just inside the true gap may be missed. The edges' error also passes into the formation energies of charged states, and of those with a shallow or localised carrier.", "The remaining notes are on the crystal's structure and ground state.", "The gap in r²SCAN is typically 20 to 30% too narrow, by our tests."], "caution": "Some of these results are doubtful; see the notes after them.", "structure": {"cell": {"a": 7.314, "b": 10.228, "c": 7.479}, "sites": [["Ca", "4a", 0, 0, 0], ["Ca", "4c", 0.25, 0.25, 0.25], ["Sb", "4b", 0, 0, 0.5], ["Sb", "4d", 0.25, 0.25, 0.75], ["O", "4e", 0, 0.25, 0.8472], ["O", "8h", 0, 0.0938, 0.2713], ["O", "16j", 0.2086, 0.1182, 0.5634]], "relaxed_in": "r²SCAN", "starting_structure": "a calculated one from the Materials Project"}, "values": {"host_band_gap_eV": 3.78, "stable_charges": [1, 0], "further_charges_may_be_stable": true, "transition_levels": [{"charges": "+1/0", "above_valence_band_eV": null, "below_conduction_band_eV": null}], "formation_energy_with_fermi_level_at_valence_band_top_eV": {"+1": -2.01, "0": null}, "formation_energy_with_fermi_level_in_mid_gap_eV": -0.12, "growth_for_these_energies": {"favours_the_defect": "most", "chemical_potentials_from_elements_at_0_K_eV": {"H": -0.71}, "in_equilibrium_with": ["H₂ gas at 1000 K and 1 bar"]}, "unpaired_electrons": {"+1": 0, "0": 1}}, "ground_state": {"method": "r²SCAN", "program": "our DFT code", "energy_above_hull_meV_per_atom": 0, "magnetic_order": "none"}, "notes_on_the_results": {"notes": ["Aligned by the mean electrostatic potential, HSE06's valence-band top lies 0.84 eV below r²SCAN's, and its conduction-band bottom 0.29 eV above r²SCAN's, whose gap is 2.65 eV with the supercell's settings. These values leave out spin–orbit coupling, which hardly changes the ground state's gap. Unless it is said below, a deep level stays put while those edges move, so its depth changes by that edge's shift.", "It isn't known whether the defect can turn negative.", "At a charge of +1, it has 1 O at 1.01 Å. At a charge of 0 the defect has the localised electron. 32% of its orbital is on one Sb, with 40% in all on four O nearby. The Sb's 6 bonds to O, of 1.92 to 2.07 Å, lengthen by between 0.03 and 0.31 Å.", "These further numbers aren't settled. The distortion that traps the electron costs 1.55 eV, so that its light would peak at 2.16 eV.", "At a charge of 0 the electron is loosely trapped. In our tests such ones came out up to 1.1 eV deeper than in HSE06, so that charge's energy and levels aren't settled.", "These numbers aren't settled, and are only for information. With the Fermi level at the valence-band top, the formation energy came out at 1.70 eV at a charge of 0. A localised carrier's energy is from an orbital of the distorted cell without it, and moves with its band edge from r²SCAN to HSE06. Counted from the valence-band top, the runs put the level (+1/0) at 3.71 eV.", "With the Fermi level at the valence-band top, the formation energy is 6.65 eV at a charge of −1. By these runs that charge is never stable, and in a larger cell the defect may not keep it.", "H₂ is taken as no richer than at 1000 K and 1 bar, and all else is at 0 K. Steam and hydrogen's other gaseous compounds are counted only as solids at 0 K, so in a crystal that hydrogen reduces easily the true formation energy is higher. With the Fermi level less than 2.01 eV above the valence-band top its energy is below zero, so it would form until it had pushed the Fermi level back.", "The remaining notes are on the crystal's structure and ground state.", "Only estimates put some other structures of this formula higher, so one may still be lower. They rest partly on a stored DFT result in our DFT code's r²SCAN+rVV10, shifted by a fit to the scale of our DFT code's r²SCAN, and partly on structures that a learned potential relaxed, and DFT didn't."]}, "run_times": {"this_property": ["Our DFT code, r²SCAN single point (22 atoms, 45 k-points): 6 s on 4 vCPUs (Intel Xeon 6975P-C).", "Our DFT code, HSE06 single point with band energies (22 atoms, 45 k-points, bands at 2 k-points): 1.9 min on 16 vCPUs (AMD EPYC).", "Our DFT code, r²SCAN single point with band energies (22 atoms, 4×4×4 k-mesh, bands at 4 k-points): 14 s on 4 vCPUs (Intel Xeon 6975P-C).", "Our DFT code, r²SCAN DFPT Γ-point phonons, permittivity and Born charges with their ground state (22 atoms, 45 k-points, further k-points of its own for the field's response): 55 s on 16 vCPUs (AMD EPYC).", "pydefect, finite-size charge corrections, 15 runs: 2 to 4 s each on 4 vCPUs (AMD EPYC), summing to 37 s.", "Its runs, timed or not, include those on the perfect crystal, and any on an element, but not those behind its hull of competing phases."]}}